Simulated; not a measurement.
{"formula": "Li4(O2)3", "space_group": "Cc", "property": "lattice thermal conductivity", "of": {"temperature_K": 300}, "method": {"name": "harmonic phonons by finite displacements in r²SCAN", "program": "Our DFT code for the forces and phonopy 4.13 for the interpolation, with our own scripts for the force constants and sums", "known_error": "In our tests of r²SCAN, 11 of 136 crystals with a measured structure had an imaginary mode, and in 7 crystals whose lowest mode was at 20i to 73i cm⁻¹, VASP's lay within 9 cm⁻¹ of it."}, "notes": ["The electrons are smeared by 0.15 eV, which weakens any anomaly that comes from the Fermi surface.", "The k-points can move a metal's low modes far: in our tests a denser mesh raised one by half in one metal, and made a large imaginary one real in another.", "The spectrum is that of this magnetic state, and weak moments that the real metal lacks could hide an instability.", "Wavevectors q are in the reciprocal axes of the conventional cell. After ≡ comes the shortest equivalent one.", "The remaining notes are on the crystal's structure and ground state.", "r²SCAN can give a metal moments that are too large, or that the real one lacks, and can choose the wrong order."], "caution": "The crystal's structure or ground state is in some doubt; see the notes after the results.", "structure": {"cell": {"a": 8.339, "b": 10.531, "c": 5.375, "beta": 128.39}, "sites": [["Li", "4a", 0, 0.0279, 0], ["Li", "4a", 0.0409, 0.2617, 0.1737], ["Li", "4a", 0.0847, 0.4704, 0.6419], ["Li", "4a", 0.2998, 0.2453, 0.9212], ["O", "4a", 0.0451, 0.3203, 0.8355], ["O", "4a", 0.0468, 0.1847, 0.8305], ["O", "4a", 0.1916, 0.0753, 0.4739], ["O", "4a", 0.2925, 0.3232, 0.5781], ["O", "4a", 0.2926, 0.4576, 0.5721], ["O", "4a", 0.3916, 0.0773, 0.6802]], "relaxed_in": "r²SCAN", "starting_structure": "a guess, made by putting other elements into another crystal's structure, and relaxing or resizing it with learned potentials"}, "values": {"conductivity_W_per_m_K": null}, "ground_state": {"method": "r²SCAN", "program": "our DFT code", "energy_above_hull_meV_per_atom": 90, "magnetic_order": "ferromagnetic"}, "notes_on_the_results": {"notes": ["No conductivity was calculated, since the Boltzmann equation needs every phonon to be real.", "There are imaginary modes at 1 of the 6 wavevectors that were calculated. The lowest calculated mode is 54i cm⁻¹ at the zone-boundary point q = (1, 0, 0) ≡ (0, 1, 0). It has 71% of its kinetic energy on O and 29% on Li, and moves the atoms mostly along b. Li moves furthest. So in r²SCAN the crystal would distort at 0 K, but that functional can invent such a mode in a magnetic metal. In our test it gave a stable ferromagnet (hcp Co) a mode of about 250i cm⁻¹ in two codes, where PBEsol has a real one at 266 cm⁻¹.", "The remaining notes are on the crystal's structure and ground state.", "The crystal's relaxation began in space group I-43d with 20 atoms in the primitive cell, and didn't keep that symmetry.", "The crystal's O₂ or O₃ groups have unpaired electrons, which r²SCAN spreads into a band. The superoxides of K, Rb and Cs are really insulators (Kováčik et al., 2012, arXiv:1206.1423), and this crystal may well be one too."]}, "run_times": {"this_property": ["Our DFT code, r²SCAN single point, 482 runs (spin-polarised): from 28 s (20 atoms, 256 k-points) to 5.2 min (40 atoms, 300 k-points) on 16 vCPUs (AMD EPYC), summing to 16 h.", "phonopy, phonon spectrum and thermal properties from given force constants (20 atoms): 4 s on 4 vCPUs (Intel Xeon).", "phonopy, phonon density of states from given force constants (20 atoms): 2 s on 4 vCPUs (Intel Xeon).", "Together these used 250 vCPU-hours."]}}